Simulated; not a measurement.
{"formula": "SrAu3Si2", "space_group": "C2/m", "property": "Mössbauer parameters", "of": {"nucleus": "197Au"}, "method": {"name": "r²SCAN", "program": "dft", "known_error": "Those of linear gold(I) were 11 to 38% too small, and those of square-planar gold(III) up to 1.9 mm/s off, most of all where the measured one is near zero."}, "notes": ["Spin–orbit coupling is left out, which can move the gradients at and beside Au. In our tests it moved some heavy elements' by next to nothing, and Bi's in Bi₂Se₃ by over half.", "The line was fitted to shifts from −1.47 to +2.45 mm/s, so one outside that range may be further off."], "values": {"sites": {"Au1": {"isomer_shift_mm_per_s": null, "quadrupole_splitting_mm_per_s": 1.22, "Vzz_1e21_V_per_m2": 11.4, "asymmetry": 0.26, "Vzz_axis": "at 76° to its shortest bond (to Si)"}, "Au2": {"isomer_shift_mm_per_s": null, "quadrupole_splitting_mm_per_s": -1.53, "Vzz_1e21_V_per_m2": -14.2, "asymmetry": 0.27, "Vzz_axis": "at 22° to its shortest bond (to Si)"}, "Au3": {"isomer_shift_mm_per_s": null, "quadrupole_splitting_mm_per_s": 2.65, "Vzz_1e21_V_per_m2": 24.1, "asymmetry": 0.45, "Vzz_axis": "at 87° to its shortest bond (to Si)"}}}, "structure": {"cell": {"a": 16.042, "b": 4.295, "c": 7.659, "beta": 113.45}, "sites": [["Sr", "4i", 0.1562, 0, 0.0733], ["Au", "4i", 0.0361, 0, 0.3453], ["Au", "4i", 0.3188, 0, 0.6036], ["Au", "4i", 0.3851, 0, 0.2782], ["Si", "4i", 0.1778, 0, 0.6506], ["Si", "4i", 0.4864, 0, 0.8358]], "relaxed_in": "r²SCAN", "starting_structure": "a calculated one from the Alexandria database"}, "ground_state": {"method": "r²SCAN", "program": "dft", "energy_above_hull_meV_per_atom": 78, "magnetic_order": "none"}, "notes_on_the_results": {"notes": ["The parameters are for atoms at rest. Velocities are for the γ ray of 77.3 keV. The splitting has the sign of eQVzz, for the ground level's tabulated quadrupole moment Q of +547 mb (Stone, IAEA, INDC(NDS)-0833, 2021). A site's number counts its element's sites in the structure's order.", "At Au1 the isomer shift comes out as +2.67 mm/s.", "At Au2 the isomer shift comes out as +3.10 mm/s.", "At Au3 the isomer shift comes out as +3.85 mm/s.", "By Löwdin's projections in the DFT code, Au1's d orbitals hold 9.62 electrons, and dxy + dx²−y² − (dxz + dyz)/2 − dz² is −0.09, with z along the axis of Vzz; Au2's d orbitals hold 9.62 electrons, and dxy + dx²−y² − (dxz + dyz)/2 − dz² is +0.08, with z along the axis of Vzz; Au3's d orbitals hold 9.60 electrons, and dxy + dx²−y² − (dxz + dyz)/2 − dz² is −0.10, with z along the axis of Vzz. These counts move charge from anions to cations, so they compare only between sites with like neighbours, and to about 0.03 electron. A positive imbalance makes Vzz more positive, but uneven p orbitals, which aren't counted, often outweigh it.", "The isomer shift is against a source in Pt, from the density at the nucleus by a straight line that is fitted to the measured shifts of 12 sites. It misses those by nearly a fifth of their range, so the shift isn't given as a value."]}, "run_times": {"this_property": ["r²SCAN single point with electric field gradients (12 atoms, 972 k-points): 39 s on 16 vCPUs (Intel Xeon).", "r²SCAN single point with electric field gradients on a coarser k-mesh as a check (12 atoms, 384 k-points): 56 s on 4 vCPUs (Intel Xeon).", "r²SCAN single point (12 atoms, 384 k-points): 18 s on 16 vCPUs (Intel Xeon).", "Together these used 19 vCPU-minutes."]}}